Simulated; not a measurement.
{"material": "amorphous Lu₀.₆Ta₀.₄O₁.₉ on monolayer WSe₂", "family": "amorphous insulators on monolayer channels", "design": {"channel": "WSe2", "host": "Lu", "guest": "Ta", "share": 0.4, "nitrogen": 0}, "what": "one periodic stack of amorphous Lu₀.₆Ta₀.₄O₁.₉ and monolayer WSe₂, with two interfaces", "formula": "Lu24Ta16W12H8O80Se24", "method": "A stack is periodic, with one perfect trigonal prismatic sheet of 12 formula units between the two faces of a film of the insulator. The film was melted and quenched alone by the learned potential PET-MAD, with every mass set to 25 u, and four hydrogens on each face, which extra anions balance (two H₂O in an oxide). Restraints kept it within 21 Å, the anions apart, and each hydrogen on an anion near its face. That potential, with D3's dispersion, laid the sheet on the film and set the stack's height. Then r²SCAN+rVV10 relaxed its atoms for up to about eight steps at Γ, and r²SCAN at one other k-point lined up the sheet and the film's middle by the potentials at their atoms. The insulator's edges are medians over 6 cells of the glass alone, which PET-MAD quenched and r²SCAN relaxed. They are from PBE0 with 1/ε∞ of exact exchange, in one snapshot of PET-MAD's zero-point and 300 K vibrations. The sheet is cut from the 2H crystal, as r²SCAN+rVV10 relaxes that. Its edges are the free sheet's in HSE06, each moved as spin–orbit coupling moves r²SCAN's. The code is our DFT code, but for the crystal, the spin–orbit shifts and the glass's ε∞, which are VASP's.", "check_against_measurements": {"summary": "This method failed its check, against 20 barriers for holes by photoemission on MoS₂ and WS₂ of one or more layers. A change of insulator was 1.31 eV off (root mean square), where 0.5 was allowed and predicting no change gives 1.28. The values were 1.0 eV off, and the worst, one each of TiO₂ and ZnO, 2.5 eV. Three changes of channel on silica were 0.95 eV off, against 0.57. Six conduction edges by internal photoemission were from 0.4 eV too low to 1.4 eV too high. These figures are from before hydrogen was tethered to the anions in the melt. The channel's gap, which the barrier for electrons subtracts, is unchecked, as are the density, the permittivity and the bonds.", "properties": {}}, "caveats": ["The barriers rest on the dipoles of the film's faces, which the potential and the assumed amount of hydrogen set, and the standard errors leave that out. The potential feels no long-range field, and nothing keeps a film unpolarised. So a stack's barriers are for the film's middle, between faces whose own can differ by 2 eV. An insulator that is grown on a sheet may meet it quite differently, and its screening of the sheet's gap isn't included.", "A stack has a gap if r²SCAN gives it over 0.3 eV at its one k-point. The others are averaged in, and the mean is unsound if they are the majority.", "By our own rule, a cell is partly crystallised if its cations' strongest Bragg peak is over half a perfect crystal's. Glassy ones have 0.15 to 0.4 of it, and some lie between.", "The hybrid's gaps of these glasses can miss those of real films by about 2 eV either way. Silica's is 9.9 eV against a measured 8.9 (Afanas'ev and Stesmans, 2000).", "The quick quench leaves defects in some films, such as molecules of water, or silicon with under four anions."], "this_stack": {"electron_barrier_ev": 1.77, "hole_barrier_ev": 2.411, "r2scan_gap_at_one_k_point_ev": 2.25}, "mean_of_all_stacks": {"electron_barrier_ev": 1.62, "hole_barrier_ev": 2.561, "percent_with_a_gap": 100.0}, "partly_crystallised": false, "strongest_bragg_peak_of_the_cations": 0.267, "closest_pair_across_without_hydrogen": {"atoms": "Se–O", "angstrom": 2.79}, "hydrogens_on_no_anion": 0, "oxygens_with_two_or_more_hydrogens": 2, "quench_ps": 13.8, "structure_from_learned_potential": {"lattice_angstrom": [[11.424, 0.0, 0.0], [-5.712, 9.894, 0.0], [0.0, 0.0, 24.933]], "sites_fractional": [["W", 0.1603, 0.6697, 0.0565], ["Se", 0.8266, 0.337, 0.9903], ["Se", 0.8262, 0.3369, 0.1237], ["W", 0.3272, 0.0039, 0.0572], ["Se", 0.9929, 0.67, 0.9902], ["Se", 0.9935, 0.6701, 0.1231], ["W", 0.1578, 0.1708, 0.0573], ["Se", 0.8264, 0.8359, 0.9898], ["Se", 0.8248, 0.8356, 0.1227], ["W", 0.3265, 0.5049, 0.0574], ["Se", 0.9928, 0.1704, 0.99], ["Se", 0.9907, 0.1693, 0.1235], ["W", 0.4951, 0.8363, 0.0554], ["Se", 0.1599, 0.5031, 0.99], ["Se", 0.1596, 0.504, 0.1236], ["W", 0.4936, 0.3372, 0.058], ["Se", 0.1599, 0.0043, 0.9906], ["Se", 0.1592, 0.0051, 0.1229], ["W", 0.6589, 0.6692, 0.0565], ["Se", 0.3255, 0.337, 0.9924], ["Se", 0.3257, 0.3371, 0.1242], ["W", 0.8255, 0.0028, 0.0562], ["Se", 0.4928, 0.6684, 0.9892], ["Se", 0.494, 0.6711, 0.1237], ["W", 0.6601, 0.1702, 0.0569], ["Se", 0.3266, 0.8374, 0.9898], ["Se", 0.3301, 0.8363, 0.1215], ["W", 0.8261, 0.5032, 0.057], ["Se", 0.493, 0.1707, 0.9912], ["Se", 0.4933, 0.1694, 0.1242], ["W", 0.992, 0.8365, 0.0569], ["Se", 0.6589, 0.5019, 0.9903], ["Se", 0.6605, 0.5042, 0.1241], ["W", 0.9931, 0.337, 0.057], ["Se", 0.6606, 0.005, 0.9889], ["Se", 0.6592, 0.0025, 0.123], ["Lu", 0.143, 0.9235, 0.7673], ["O", 0.9224, 0.7431, 0.7666], ["Ta", 0.6367, 0.3692, 0.6126], ["Ta", 0.9341, 0.0596, 0.7766], ["O", 0.2443, 0.3896, 0.3517], ["O", 0.2846, 0.0657, 0.8336], ["O", 0.3574, 0.1331, 0.2912], ["O", 0.9915, 0.3634, 0.6692], ["O", 0.3158, 0.2798, 0.4352], ["Ta", 0.2909, 0.9524, 0.5546], ["Lu", 0.1411, 0.2305, 0.5344], ["O", 0.0729, 0.8369, 0.2964], ["O", 0.448, 0.3603, 0.6038], ["O", 0.0934, 0.8804, 0.5859], ["O", 0.0381, 0.0064, 0.8117], ["Lu", 0.4988, 0.5045, 0.7614], ["O", 0.7831, 0.211, 0.5241], ["Lu", 0.8661, 0.2316, 0.6054], ["O", 0.6928, 0.5457, 0.5896], ["O", 0.037, 0.2343, 0.462], ["O", 0.02, 0.9286, 0.6928], ["Lu", 0.4037, 0.2887, 0.3566], ["Ta", 0.9591, 0.4607, 0.3077], ["Ta", 0.848, 0.7467, 0.7038], ["Lu", 0.9101, 0.6657, 0.5606], ["O", 0.4316, 0.3074, 0.8819], ["O", 0.9284, 0.9315, 0.2404], ["Ta", 0.6452, 0.7253, 0.4926], ["O", 0.1311, 0.5454, 0.2619], ["O", 0.168, 0.1597, 0.6239], ["O", 0.0674, 0.5402, 0.367], ["O", 0.365, 0.0656, 0.6178], ["Lu", 0.3033, 0.5935, 0.318], ["O", 0.3413, 0.5667, 0.7579], ["O", 0.9096, 0.6334, 0.668], ["Lu", 0.6155, 0.6738, 0.3574], ["O", 0.8275, 0.811, 0.3297], ["O", 0.1301, 0.2088, 0.2542], ["O", 0.0521, 0.3491, 0.5614], ["O", 0.6483, 0.0593, 0.6274], ["O", 0.7041, 0.8083, 0.4253], ["O", 0.153, 0.6006, 0.7075], ["O", 0.5948, 0.8045, 0.6408], ["Lu", 0.2255, 0.0469, 0.4415], ["O", 0.3241, 0.8086, 0.5721], ["O", 0.6922, 0.9141, 0.5143], ["O", 0.2863, 0.1243, 0.5228], ["O", 0.0528, 0.223, 0.7468], ["O", 0.8565, 0.0975, 0.3776], ["Lu", 0.5411, 0.8918, 0.568], ["O", 0.3132, 0.5234, 0.6349], ["O", 0.6776, 0.0562, 0.7305], ["Lu", 0.3084, 0.4726, 0.4369], ["O", 0.1789, 0.8747, 0.388], ["O", 0.2908, 0.7839, 0.3038], ["O", 0.4788, 0.0259, 0.5174], ["Lu", 0.4503, 0.342, 0.5076], ["O", 0.6304, 0.0713, 0.425], ["Ta", 0.9994, 0.9686, 0.6136], ["O", 0.535, 0.5452, 0.4658], ["O", 0.2937, 0.0797, 0.7129], ["O", 0.5985, 0.3199, 0.4579], ["O", 0.1086, 0.0557, 0.3393], ["Ta", 0.4829, 0.2072, 0.8285], ["Lu", 0.1028, 0.6902, 0.4379], ["O", 0.3504, 0.3524, 0.7071], ["O", 0.9697, 0.0302, 0.5466], ["Ta", 0.7527, 0.1821, 0.3636], ["O", 0.8008, 0.7297, 0.512], ["O", 0.001, 0.9521, 0.431], ["Ta", 0.6313, 0.1804, 0.4823], ["O", 0.0728, 0.5968, 0.5935], ["Ta", 0.9895, 0.8551, 0.3658], ["O", 0.6487, 0.6211, 0.7025], ["Lu", 0.2513, 0.5671, 0.5605], ["O", 0.839, 0.8029, 0.6224], ["O", 0.8832, 0.0639, 0.6435], ["O", 0.1867, 0.8638, 0.492], ["O", 0.6062, 0.0801, 0.3211], ["O", 0.4782, 0.8238, 0.8069], ["O", 0.8127, 0.392, 0.6225], ["O", 0.5528, 0.3644, 0.789], ["O", 0.796, 0.8991, 0.7318], ["O", 0.9394, 0.5887, 0.2666], ["O", 0.4945, 0.645, 0.2828], ["O", 0.6022, 0.1749, 0.8667], ["Lu", 0.6215, 0.0304, 0.8159], ["O", 0.4864, 0.0868, 0.7756], ["Lu", 0.9757, 0.3823, 0.4855], ["Lu", 0.866, 0.0203, 0.459], ["O", 0.4134, 0.8477, 0.698], ["O", 0.1996, 0.8665, 0.2106], ["Ta", 0.3366, 0.7396, 0.7573], ["O", 0.4089, 0.1267, 0.3972], ["O", 0.7765, 0.371, 0.3376], ["O", 0.5889, 0.2676, 0.5523], ["O", 0.4231, 0.6468, 0.387], ["O", 0.3094, 0.4224, 0.5228], ["O", 0.8267, 0.0774, 0.8265], ["O", 0.5094, 0.5474, 0.8498], ["O", 0.1811, 0.5559, 0.4729], ["Ta", 0.0075, 0.5361, 0.6606], ["Lu", 0.5205, 0.5891, 0.6233], ["Lu", 0.7555, 0.4745, 0.4092], ["O", 0.2179, 0.7913, 0.7833], ["O", 0.4949, 0.6818, 0.5483], ["Ta", 0.7122, 0.9623, 0.6769], ["Ta", 0.1362, 0.7333, 0.2603], ["O", 0.9215, 0.6767, 0.3949], ["O", 0.92, 0.2755, 0.3053], ["Lu", 0.3919, 0.9976, 0.3361], ["Lu", 0.165, 0.0348, 0.2552], ["Lu", 0.0594, 0.2102, 0.3366], ["O", 0.928, 0.5572, 0.4904], ["Ta", 0.336, 0.2126, 0.6607], ["O", 0.8082, 0.3102, 0.4282], ["O", 0.5439, 0.2723, 0.6759], ["Lu", 0.4878, 0.0589, 0.6918], ["O", 0.5921, 0.4761, 0.3632], ["Lu", 0.1915, 0.4161, 0.7044], ["H", 0.1308, 0.2665, 0.2259], ["H", 0.8764, 0.8774, 0.2729], ["H", 0.8911, 0.9873, 0.2298], ["H", 0.5203, 0.6517, 0.2458], ["H", 0.2259, 0.0921, 0.8507], ["H", 0.4703, 0.595, 0.8672], ["H", 0.3801, 0.2739, 0.9145], ["H", 0.4797, 0.4581, 0.8691]]}, "structure_after_r2scan": {"lattice_angstrom": [[11.424, 0.0, 0.0], [-5.712, 9.894, 0.0], [0.0, 0.0, 24.933]], "sites_fractional": [["W", 0.1643, 0.7064, 0.0512], ["Se", 0.8305, 0.3717, 0.9844], ["Se", 0.8304, 0.3728, 0.1187], ["W", 0.3316, 0.0392, 0.0523], ["Se", 0.9968, 0.7059, 0.9843], ["Se", 0.9958, 0.7042, 0.1179], ["W", 0.1628, 0.2059, 0.0528], ["Se", 0.831, 0.8721, 0.9839], ["Se", 0.8287, 0.8712, 0.1175], ["W", 0.3297, 0.5402, 0.0521], ["Se", 0.9984, 0.2066, 0.9847], ["Se", 0.9953, 0.2053, 0.1191], ["W", 0.4988, 0.8729, 0.0501], ["Se", 0.1635, 0.5391, 0.9845], ["Se", 0.1634, 0.5404, 0.119], ["W", 0.4972, 0.372, 0.0526], ["Se", 0.1647, 0.0403, 0.9855], ["Se", 0.1637, 0.0389, 0.1193], ["W", 0.6635, 0.7045, 0.0507], ["Se", 0.3294, 0.3729, 0.9866], ["Se", 0.3304, 0.3736, 0.1195], ["W", 0.8307, 0.039, 0.051], ["Se", 0.4963, 0.7042, 0.9839], ["Se", 0.4984, 0.7072, 0.118], ["W", 0.6643, 0.2055, 0.0517], ["Se", 0.3308, 0.8739, 0.9839], ["Se", 0.3345, 0.8721, 0.1173], ["W", 0.8297, 0.5384, 0.0512], ["Se", 0.4978, 0.206, 0.9858], ["Se", 0.4982, 0.2055, 0.1195], ["W", 0.9968, 0.8721, 0.0517], ["Se", 0.662, 0.5364, 0.9841], ["Se", 0.6645, 0.5398, 0.1187], ["W", 0.9973, 0.3728, 0.0518], ["Se", 0.6654, 0.0406, 0.9836], ["Se", 0.6638, 0.0381, 0.1181], ["Lu", 0.1407, 0.9113, 0.7687], ["O", 0.9216, 0.7311, 0.7675], ["Ta", 0.6369, 0.3587, 0.6143], ["Ta", 0.9341, 0.0477, 0.7775], ["O", 0.2482, 0.3808, 0.3523], ["O", 0.2817, 0.0481, 0.8346], ["O", 0.3532, 0.1223, 0.292], ["O", 0.9917, 0.3523, 0.6708], ["O", 0.3145, 0.27, 0.4374], ["Ta", 0.2914, 0.9442, 0.5564], ["Lu", 0.1418, 0.2229, 0.5343], ["O", 0.0731, 0.8267, 0.2989], ["O", 0.4475, 0.3487, 0.6057], ["O", 0.095, 0.8734, 0.588], ["O", 0.0358, 0.9937, 0.814], ["Lu", 0.4985, 0.4941, 0.7636], ["O", 0.7841, 0.2015, 0.5256], ["Lu", 0.8671, 0.2211, 0.6071], ["O", 0.6913, 0.5353, 0.5913], ["O", 0.0395, 0.2284, 0.4617], ["O", 0.0178, 0.9211, 0.6949], ["Lu", 0.4007, 0.2799, 0.3574], ["Ta", 0.9616, 0.4506, 0.3082], ["Ta", 0.8478, 0.7371, 0.7048], ["Lu", 0.9106, 0.6559, 0.5636], ["O", 0.409, 0.2912, 0.8799], ["O", 0.9237, 0.9125, 0.2398], ["Ta", 0.6475, 0.7168, 0.4949], ["O", 0.1315, 0.5346, 0.2629], ["O", 0.1677, 0.1512, 0.6263], ["O", 0.0677, 0.5325, 0.3682], ["O", 0.3652, 0.0563, 0.6201], ["Lu", 0.3053, 0.5865, 0.3184], ["O", 0.3409, 0.5575, 0.7599], ["O", 0.9096, 0.6245, 0.6683], ["Lu", 0.6153, 0.6635, 0.3605], ["O", 0.8269, 0.7982, 0.332], ["O", 0.1204, 0.1923, 0.2558], ["O", 0.0524, 0.3392, 0.5624], ["O", 0.6481, 0.0503, 0.6291], ["O", 0.7053, 0.8004, 0.4275], ["O", 0.1517, 0.5901, 0.7097], ["O", 0.5915, 0.7933, 0.6433], ["Lu", 0.226, 0.0381, 0.443], ["O", 0.325, 0.8001, 0.5737], ["O", 0.6937, 0.9052, 0.5162], ["O", 0.2903, 0.1158, 0.5243], ["O", 0.0531, 0.2113, 0.7479], ["O", 0.8557, 0.0881, 0.3795], ["Lu", 0.5418, 0.8837, 0.5697], ["O", 0.313, 0.5114, 0.6363], ["O", 0.6734, 0.0434, 0.7324], ["Lu", 0.3089, 0.4642, 0.4382], ["O", 0.1796, 0.8653, 0.3897], ["O", 0.2918, 0.7763, 0.3027], ["O", 0.4798, 0.0164, 0.5191], ["Lu", 0.4525, 0.3341, 0.5096], ["O", 0.6302, 0.0623, 0.4263], ["Ta", 0.9999, 0.9617, 0.6149], ["O", 0.5362, 0.5383, 0.4665], ["O", 0.2928, 0.0685, 0.7148], ["O", 0.6, 0.3122, 0.4597], ["O", 0.1063, 0.0443, 0.3404], ["Ta", 0.4791, 0.1972, 0.8305], ["Lu", 0.1037, 0.6809, 0.4401], ["O", 0.3506, 0.3425, 0.7098], ["O", 0.9708, 0.0225, 0.5476], ["Ta", 0.7517, 0.173, 0.3649], ["O", 0.8033, 0.7212, 0.5141], ["O", 0.0013, 0.9445, 0.4326], ["Ta", 0.6318, 0.1714, 0.484], ["O", 0.0763, 0.5871, 0.5958], ["Ta", 0.9893, 0.845, 0.368], ["O", 0.6483, 0.6111, 0.7045], ["Lu", 0.2519, 0.5587, 0.5623], ["O", 0.84, 0.7936, 0.6238], ["O", 0.8824, 0.0528, 0.645], ["O", 0.1867, 0.8545, 0.4939], ["O", 0.6048, 0.0725, 0.3223], ["O", 0.4764, 0.8161, 0.8085], ["O", 0.8137, 0.3826, 0.6239], ["O", 0.5563, 0.3574, 0.7926], ["O", 0.7935, 0.8875, 0.7332], ["O", 0.9393, 0.5778, 0.2668], ["O", 0.4989, 0.6391, 0.2851], ["O", 0.5965, 0.1656, 0.87], ["Lu", 0.6208, 0.0225, 0.8179], ["O", 0.4881, 0.0815, 0.7772], ["Lu", 0.9752, 0.3737, 0.487], ["Lu", 0.8654, 0.0116, 0.4602], ["O", 0.4069, 0.837, 0.7001], ["O", 0.1861, 0.8519, 0.209], ["Ta", 0.3329, 0.7288, 0.7594], ["O", 0.4085, 0.1186, 0.3978], ["O", 0.7786, 0.3619, 0.3387], ["O", 0.5902, 0.2584, 0.5538], ["O", 0.4217, 0.639, 0.3884], ["O", 0.3119, 0.4149, 0.5248], ["O", 0.8262, 0.0667, 0.8269], ["O", 0.5033, 0.5393, 0.8519], ["O", 0.1824, 0.5469, 0.4747], ["Ta", 0.0066, 0.5252, 0.6621], ["Lu", 0.5204, 0.5785, 0.6251], ["Lu", 0.7549, 0.4638, 0.4096], ["O", 0.2128, 0.7766, 0.7868], ["O", 0.4968, 0.6734, 0.5505], ["Ta", 0.7103, 0.9513, 0.6786], ["Ta", 0.133, 0.7239, 0.2608], ["O", 0.9217, 0.6676, 0.3982], ["O", 0.9215, 0.2652, 0.3071], ["Lu", 0.3896, 0.9877, 0.3369], ["Lu", 0.1601, 0.0225, 0.256], ["Lu", 0.0592, 0.2003, 0.3401], ["O", 0.9305, 0.5482, 0.4932], ["Ta", 0.3358, 0.203, 0.6628], ["O", 0.8082, 0.3009, 0.4297], ["O", 0.5437, 0.2631, 0.678], ["Lu", 0.4871, 0.0489, 0.6935], ["O", 0.5908, 0.4655, 0.3649], ["Lu", 0.1913, 0.4061, 0.706], ["H", 0.119, 0.2508, 0.2283], ["H", 0.8733, 0.8591, 0.2725], ["H", 0.8903, 0.9732, 0.2323], ["H", 0.5316, 0.6511, 0.2489], ["H", 0.2206, 0.0706, 0.8526], ["H", 0.4631, 0.5896, 0.866], ["H", 0.3349, 0.2468, 0.9045], ["H", 0.465, 0.4489, 0.8706]]}, "definitions": "The barrier for holes is the channel's valence edge less the insulator's, and that for electrons is the insulator's conduction edge less the channel's. By our own rule, the glass's valence edge passes over one filled level for every 20 anions, which in oxides usually puts it 0.2 to 0.7 eV under the highest, and with nitrogen can put it further. Its conduction edge passes over up to as many empty levels that are spread over fewer than ten atoms.", "run_times": ["r²SCAN and HSE06 on the channel in our DFT code, 2 runs (3 to 12 atoms): 24 to 45 s each on 16 vCPUs (AMD EPYC, Intel Xeon).", "melt, quench and vibrations of the glass with PET-MAD, 6 runs (99 atoms): 1,550 to 3,095 s each on 4 vCPUs (AMD EPYC).", "r²SCAN relaxation of the glass in our DFT code, 6 runs (99 atoms): 196 to 558 s each on 16 vCPUs (AMD EPYC, Intel Xeon).", "levels of the glass in our DFT code, once with HSE06 and twice with dielectric-dependent PBE0, 6 runs (99 atoms): 344 to 641 s each on 16 vCPUs (AMD EPYC).", "melt and quench of the film with PET-MAD, 16 runs (128 atoms): 2,063 to 2,522 s each on 4 vCPUs (AMD EPYC).", "relaxation of the sheet on the film with PET-MAD and D3, 16 runs (164 atoms): 469 to 928 s each on 4 vCPUs (AMD EPYC).", "r²SCAN+rVV10 relaxation of the stack in our DFT code, 16 runs (164 atoms): 103 to 261 s each on 16 vCPUs (AMD EPYC)."]}